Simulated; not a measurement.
{"formula": "CdP2", "space_group": "P4_32_12", "property": "the electronic permittivity and Born charges in a chosen functional, on the same structure", "method": {"name": "the electrons' response, starting from the crystal as relaxed in r²SCAN", "program": "our DFT code", "settings": {"functional": "r2scan"}, "run_in": "r²SCAN", "as_run": ["Our DFT code calculated the response to a field by perturbation theory in r²SCAN, on the structure from r²SCAN."], "by_quantity": ["birefringence: r²SCAN, on the structure from r²SCAN, of the electrons alone, at long wavelengths; in size", "electronic permittivity: r²SCAN, on the structure from r²SCAN", "refractive index: r²SCAN, on the structure from r²SCAN, of the electrons alone, at long wavelengths"], "in_general": "Perturbation theory in the chosen functional, with no U, gives the electrons' response to a uniform field, with local fields and exchange and correlation. The structure and magnetic order stay the ground state's, so a difference between functionals is the electrons' alone. Against about 20 crystals' measurements, the mean permittivity in PBEsol was typically 10% high, in r²SCAN 4% high and in HSE06 2% off, more at narrow gaps. Our DFT code, or in a repeat VASP, gives the permittivity and the Born charges, and our own scripts impose the crystal's symmetry and the charges' sum rule, and take square roots for the indices."}, "notes": ["Our DFT code calculated the response to a field by perturbation theory in r²SCAN, on the structure from r²SCAN."], "structure": {"cell": {"a": 5.318, "c": 19.835}, "sites": [["Cd", "8b", 0.1264, 0.3478, 0.2016], ["P", "8b", 0.0202, 0.0231, 0.6261], ["P", "8b", 0.1925, 0.7147, 0.4348]], "relaxed_in": "r²SCAN", "starting_structure": "a calculated one from the Materials Project"}, "values": {"electronic_permittivity_in_r²SCAN": 8.91, "refractive_index_in_r²SCAN": 2.985, "birefringence_in_r²SCAN": 0.097}, "notes_on_the_results": {"notes": ["Electronic permittivity ε∞, with the ions held: 9.10 in the plane of a and b and 8.53 along c, with a mean of 8.91. Well below the gap and above the vibrations, the mean gives a refractive index of 2.985, and the birefringence is 0.097, with the lower index for a field along c.", "Born charges in e, as means over directions: Cd +1.83 (principal values +1.43, +1.83 and +2.22), P1 −0.99 (principal values −1.35, −1.30 and −0.33), P2 −0.84 (principal values −1.36, −1.08 and −0.06)."]}, "run_times": {"this_calculation": ["Our DFT code, r²SCAN single point (24 atoms, 32 k-points): 32 s on 4 vCPUs (Intel Xeon).", "Our DFT code, r²SCAN DFPT permittivity and Born charges with their ground state (24 atoms, 32 k-points, 400-point k-mesh for the field's response in a reduced basis): 3.1 min on 16 vCPUs (AMD EPYC).", "Together these used 51 vCPU-minutes."]}}